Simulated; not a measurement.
{"formula": "FeTe2O5Br", "space_group": "P2_1/c", "property": "sound speeds, the Debye temperature, and rough estimates of the thermal conductivity", "method": {"name": "Christoffel's equation for sound, starting from the crystal as relaxed in LAK", "program": "VASP 6.6.1", "in_general": "The elastic constants, from strained cells in the ground state's own method, give the speeds and the Debye temperature. Cahill's model gives the conductivity of a glass, and Slack's formula a rough one for the crystal, with no scattering calculated and the anharmonicity guessed from Poisson's ratio. In our test on 51 measured crystals, with r²SCAN's elastic constants, Slack's was typically off by a factor of 2.6, either way. The ground state's own program gives the stresses. Our own scripts fit the elastic constants to them, and apply the published formulas."}, "structure": {"cell": {"a": 13.629, "b": 6.671, "c": 14.667, "beta": 107.47}, "sites": [["Fe", "4e", 0.0603, 0.2031, 0.1425], ["Fe", "4e", 0.1175, 0.004, 0.4721], ["Te", "4e", 0.1058, 0.6889, 0.2102], ["Te", "4e", 0.1931, 0.5161, 0.514], ["Te", "4e", 0.2762, 0.2156, 0.3523], ["Te", "4e", 0.3609, 0.0327, 0.6295], ["Br", "4e", 0.3789, 0.6298, 0.7735], ["Br", "4e", 0.4352, 0.7259, 0.0382], ["O", "4e", 0.0102, 0.2365, 0.2509], ["O", "4e", 0.0345, 0.5119, 0.1045], ["O", "4e", 0.0881, 0.7036, 0.4486], ["O", "4e", 0.092, 0.5786, 0.6345], ["O", "4e", 0.1111, 0.2142, 0.0185], ["O", "4e", 0.1866, 0.0228, 0.3772], ["O", "4e", 0.2038, 0.2284, 0.7234], ["O", "4e", 0.2045, 0.0537, 0.8894], ["O", "4e", 0.228, 0.5829, 0.0847], ["O", "4e", 0.3365, 0.2372, 0.5407]], "relaxed_in": "LAK", "starting_structure": "a measured one from the Crystallography Open Database"}, "values": {"longitudinal_sound_speed_of_a_polycrystal_in_km/s": null, "shear_sound_speed_of_a_polycrystal_in_km/s": null, "Debye_mean_of_the_sound_speeds_in_km/s": null, "highest_sound_speed_in_any_direction_in_km/s": null, "lowest_sound_speed_in_any_direction_in_km/s": null, "acoustic_impedance_of_a_polycrystal_in_MRayl": null, "Debye_temperature_from_the_elastic_constants_in_K": null, "least_lattice_thermal_conductivity_at_300_K_by_Cahill's_model_in_W/(m_K)": null, "lattice_thermal_conductivity_at_300_K_by_Slack's_formula_in_W/(m_K)": null}, "notes_on_the_results": {"notes": ["Sound, from the elastic constants by VASP's LAK: not settled, since a strained cell's calculation failed."]}, "run_times": {"this_calculation": ["The learned potential PET-OMat, finite-difference Hessian to precondition DFT's relaxation, 5 runs (72 atoms): 27 to 43 s each on 4 vCPUs (Intel Xeon), summing to 2.6 min.", "VASP, LAK relaxation in a fixed cell for the elastic constants, 4 runs (72 atoms, 18 k-points, spin-polarised): from 6.3 h (14 steps) to 9.5 h (10 steps) on 32 vCPUs, summing to 32 h.", "VASP, LAK relaxation in a fixed cell for the elastic constants, unfinished (72 atoms, 18 k-points, spin-polarised): 10 h on 32 vCPUs (AMD EPYC).", "Together these used 1331 vCPU-hours."]}}